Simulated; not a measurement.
{"formula": "LaNi2Pt", "space_group": "R-3m", "property": "electric field gradients and quadrupole couplings", "method": {"name": "r²SCAN", "program": "our DFT code", "known_error": "These runs use our DFT code's usual PAW data, as the ground state did."}, "notes": ["The gradients are for atoms at rest. Vzz is the tensor's principal value of largest size. A coupling is the size of eQVzz/h, for the isotope's tabulated quadrupole moment Q (Stone, IAEA, INDC(NDS)-0833, 2021). A site's number counts its element's sites in the structure's order.", "Spin–orbit coupling is left out, which can move the gradients at and beside Pt. In our tests it moved some heavy elements' by next to nothing, and Bi's in Bi₂Se₃ by over half.", "The gradients are those of the magnetic state, whose order, uneven filling of the orbitals or slight distortion can give a site a gradient or an asymmetry that the structure's symmetry forbids. Where it makes a site's atoms differ, the largest is given. An NQR line leaves out the hyperfine field of that order, which would split it."], "caution": "Some of these results are doubtful; see the notes after them.", "structure": {"cell": {"a": 5.184, "c": 25.697}, "sites": [["La", "3a", 0, 0, 0], ["La", "6c", 0, 0, 0.1369], ["Ni", "18h", 0.1649, 0.8351, 0.2511], ["Pt", "3b", 0, 0, 0.5], ["Pt", "6c", 0, 0, 0.3327]], "relaxed_in": "r²SCAN", "starting_structure": "a calculated one from the Open Quantum Materials Database"}, "values": {"sites": {"La1": {"Vzz_1e21_V_per_m2": 23.9, "asymmetry": 0.0, "isotope": "139La", "quadrupole_coupling_size_MHz": 119, "highest_NQR_line_MHz": 25.5}, "La2": {"Vzz_1e21_V_per_m2": 3.33, "asymmetry": 0.0, "isotope": "139La", "quadrupole_coupling_size_MHz": 16.6, "highest_NQR_line_MHz": 3.56}, "Ni": {"Vzz_1e21_V_per_m2": -2.55, "asymmetry": 0.99, "isotope": "61Ni", "quadrupole_coupling_size_MHz": 9.99, "highest_NQR_line_MHz": 5.75}, "Pt1": {"Vzz_1e21_V_per_m2": -35.3, "asymmetry": 0.0, "Vzz_axis": "along c"}, "Pt2": {"Vzz_1e21_V_per_m2": -18.1, "asymmetry": 0.0, "Vzz_axis": "along c"}}}, "ground_state": {"method": "r²SCAN", "program": "our DFT code", "energy_above_hull_meV_per_atom": 112, "magnetic_order": "ferromagnetic"}, "notes_on_the_results": {"notes": ["By Löwdin's projections in our DFT code, Pt1's d orbitals hold 8.97 electrons, and dxy + dx²−y² − (dxz + dyz)/2 − dz² is +0.06, with z along the axis of Vzz; Pt2's d orbitals hold 9.03 electrons, and dxy + dx²−y² − (dxz + dyz)/2 − dz² is +0.11, with z along the axis of Vzz. These counts move charge from anions to cations, so they compare only between sites with like neighbours, and to about 0.03 electron. A positive imbalance makes Vzz more positive, but uneven p orbitals, which aren't counted, often outweigh it.", "The gradient at Pt1 and Pt2 is what is left of large parts that cancel.", "The gradient at Ni is less sure than the known error says. In our repeats of gradients over 0.3 × 10²¹ V/m² that passed our other checks, our DFT code's and VASP's sizes differed by over a quarter at 17 of 48 sites of Ni, against 4% of the sites of most other elements.", "At La1, La2 and Ni, a coarser mesh of k-points may change the gradient by up to a quarter, or by 0.04 × 10²¹ V/m² where it is small.", "We haven't compared a gradient at Pt1 and Pt2 with measurement, so the known error doesn't cover it.", "Where the asymmetry is near 1, Vzz's sign and axis say little.", "The remaining notes are on the crystal's structure and ground state.", "DFT often gives a metal weak moments that the real one lacks, so this one's may not be real."]}, "run_times": {"this_property": ["Our DFT code, r²SCAN single point with electric field gradients (12 atoms, 864 k-points, spin-polarised): 61 s on 16 vCPUs (Intel Xeon).", "Our DFT code, r²SCAN single point with electric field gradients on a coarser k-mesh as a check (12 atoms, 500 k-points, spin-polarised): 2.4 min on 4 vCPUs (Intel Xeon).", "Our DFT code, r²SCAN single point (12 atoms, 512 k-points, spin-polarised): 56 s on 16 vCPUs (Intel Xeon).", "Together these used 41 vCPU-minutes."]}}